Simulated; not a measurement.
{"step": "Al(C2H5)3* → Al(C2H5)2* + C2H5*", "covered_by": "O*, 17 in the cell, or 15.8 a nm²", "face": "RuAl(100)", "about": "Part of a network of reactions for the thermal atomic layer deposition of RuAl on itself. The slab was cut from the crystal at rev-vdW-DF2's lattice (a = 2.993 Å), and is 8.8 Å thick, with its lowest 57% of atoms held and Al outermost. In rev-vdW-DF2 it had the lowest surface energy of 8 endings of 5 low-index faces that aren't polar, each in its smallest cell, at chemical potentials midway between those of the film's equilibria with its two neighbouring solids. In rev-vdW-DF2's tests of this slab with Cl, CO and an adatom, a finer k-mesh than the energies' moved an energy of adsorption by up to 0.02 eV (0.9%), a wider cell (where the site was the same) by 0.02 eV (0.9%), and more held layers by 0.02 eV (1.2%), where the percentages are of those energies' mean size.", "method": "Plane-wave PAW DFT in our DFT code. rev-vdW-DF2 made the structures and vibrations, from starts that learned potentials proposed, and r²SCAN+rVV10, optB88-vdW and RPBE are single points on those structures. optB88-vdW is close kin to rev-vdW-DF2, so their agreement shows little. RPBE has no dispersion, so it binds large fragments too weakly, to the slab and to each other. A star marks what is adsorbed. Energies are electronic, with no zero-point energy unless they say so. PET-MAD ran with D3 dispersion. The slab is Al48Ru36, with its lowest 48 atoms held, in a cell of 1.07 nm² by 27.5 Å, with a dipole correction. Its k-mesh is 2×2 shifted for structures and 3×3 for energies, which are extrapolated from a Gaussian smearing of 0.2 eV. Each energy had a search for lower electronic states. rev-vdW-DF2's also tested for a magnet, and the other methods have spin only where it found one. In a bond or a structure the slab's atoms are marked (s) and the layer's (l), and z is from the slab's highest atom under the layer alone. Atoms count as bonded within 1.22 times the sum of their covalent radii plus 0.1 Å, and hollows of different stacking aren't told apart. Wavenumbers are with the slab held still, so by the reduced mass the stretch of a bond to one of its atoms is too low, by up to about half where that atom is much the lighter. The layer is held still too, so the stretch of a heavy atom's bond to one of its light atoms can be several times too low. The layer's copies are spectators, and whatever the equation names is added to them. Every structure has that same count, which stay whole on the slab but are arranged anew, and its energy is taken against the layer alone, as its own search arranged it, which needn't be the lowest way. What is added can squeeze the spectators into the rest of a small cell, which can cost more than on a wide face at this coverage. Only a metal atom that is added, bare or in a complex, may bond to spectators, and not if one of its ligands is their like. Any other bond to one counts as another species, and so as another step. Whether such a layer would form, or last at a process's temperature, isn't tested here. Each reactant and product is at its lowest found, in a cell of its own with the whole layer. But Al(C2H5)3* was sought by landing the free molecule, so a lower form may lie behind a barrier. A path may pass through such a form, and the values still count from the given one.", "the_layer_alone_in_rev-vdW-DF2": {"copies_by_their_bonds": {"O to 3 Al": 6, "O to 3 Al and 1 Ru": 4, "O to 2 Al": 3, "O to 2 Al and 2 Ru": 2, "O to 2 Al and 1 Ru": 2}, "copies_under_a_slab_atom": 3, "it_rebuilds_the_face": "It moves atoms of the slab by up to about 1.7 Å."}, "search": "The learned potential PET-MAD began 18 scans and 40 guesses with the bonds half made, tried tops in 112 further arrangements of the spectators, and refined the lowest. DFT tried 3 of its lowest paths, and a lower one may exist. Moves between sites, of the spectators too, are taken to be faster than the step.", "known_errors": ["Against 15 barriers of small molecules on Ru, Rh, Ir and NiAl, derived from measurements (three are those of functionals that match molecular beams, one of them RPBE), the mean absolute error was 0.41 eV (46% of the mean size) in rev-vdW-DF2, 0.50 (55%) in r²SCAN+rVV10, 0.35 (39%) in optB88-vdW and 0.16 (18%) in RPBE. On average rev-vdW-DF2 put the 7 from the gas 0.56 eV (77%) too low, the 5 splittings on the surface 0.29 eV (31%) too low and the 3 recombinations 0.28 eV (22%) too high. In rev-vdW-DF2, 29 differences between them of over 0.2 eV (0.87 on average) were 58% off, and 86% had the right sign. So rev-vdW-DF2 missed our pass mark (0.2 eV and 25%, with differences under 50% off and 85% right in sign). RPBE met it. Trends between faces are barely tested. No measured case had a halogen, a precursor or a large ligand, or was on Mo or a silicide.", "In all 26 whole reactions that were checked against tabulated enthalpies (of metal halides, carbonyls and RuO₄), all four methods put the way from the gaseous precursor to the film too far uphill, by a mean 1.6 to 1.9 eV a molecule (47% to 57% of the mean size). Their spread doesn't show this error, and how it's shared among the steps is unknown.", "That check is of clean faces. Among spectators only two values were checked, water's binding among O on Ru and CO's barrier to burning among O on Rh (with 0.44 of a layer, against the measured 0.5), and the mean absolute error was 0.18 eV (20% of the mean size) in rev-vdW-DF2, 0.33 (37%) in r²SCAN+rVV10, 0.18 (21%) in optB88-vdW and 0.27 (30%) in RPBE. These are too few for a pass.", "A lower arrangement may exist. A fragment that is no step's reactant has seldom had such a start.", "Of 161 random states and tops on covered faces, a search twice as long from another seed found one lower by over 0.1 eV for 29 (18%), by 1.12 eV at most, and only a higher one for 25. It found one for 1 of the 2 that had none.", "In 14 random cases with no spin in the narrower cells, VASP's r²SCAN+rVV10 gave the saddles' heights over their two ends within 0.008 eV of this program's on average (1.0% of their mean size), and 0.04 eV at worst."], "outcome": "The top is a saddle that was converged on DFT's forces, with a negative curvature along its mode. DFT relaxations from its two sides gave the structures before and after it. Those could stop at 0.05 eV/Å, so either may be a shelf and no true minimum.", "top_above_the_reactants_eV": {"covered": {"rev-vdW-DF2": 0.11, "r²SCAN+rVV10": 0.16, "optB88-vdW": 0.09, "RPBE": 0.06, "range": "0.10 eV, 95% of their mean size (0.07 eV without RPBE)"}, "clean": {"rev-vdW-DF2": 0.79, "r²SCAN+rVV10": 0.95, "optB88-vdW": 0.74, "RPBE": 0.7}}, "top_above_the_free_molecule_eV": {"covered": {"rev-vdW-DF2": -1.85, "r²SCAN+rVV10": -2.13, "optB88-vdW": -2.16, "RPBE": -0.66, "range": "1.50 eV, 88% of their mean size (0.31 eV without RPBE)", "signs": "agree"}, "clean": {"rev-vdW-DF2": -0.9, "r²SCAN+rVV10": -0.94, "optB88-vdW": -0.95, "RPBE": 0.4}}, "rise_of_the_top_from_the_clean_face_eV": {"rev-vdW-DF2": -0.96, "r²SCAN+rVV10": -1.18, "optB88-vdW": -1.21, "RPBE": -1.06, "range": "0.25 eV, 23% of their mean size (0.25 eV without RPBE)", "signs": "agree"}, "entrance": "PET-MAD pressed the molecule through the layer onto the slab and lifted it off in several ways, and DFT relaxed only the highest point of the lowest one or two, with the height of its centre held and springs that keep its bonds from stretching far, which can raise it. A point whose layer then moved by over 0.8 Å is passed over, so the easiest way in may be lower. It lay 2.8 Å from the slab, and at -0.61 eV against the free molecule in rev-vdW-DF2. So no clear barrier over the gas was seen, but the potential may hide one further in. The layer moved by up to 0.3 Å in that relaxation, so a point further in may lie higher.", "rates": {"about": "By transition-state theory, at kT/h over the highest in free energy of the top and the two sides, with no tunnelling, diffusion or count of equivalent paths. Where two fragments meet, a constant is per site, and is to be multiplied by both coverages. The adsorbate's atoms vibrate harmonically on a rigid slab, with imaginary modes and those under 50 cm⁻¹ raised to that, which understates the entropy of what is loosely bound. They leave out the layer's own vibrations and the entropy of its arrangements. The products apart have no energy here, so no rise to them is counted.", "°C": [200, 300, 400], "forward": {"rev-vdW-DF2_zero_point_change_to_the_top_eV": -0.01, "rev-vdW-DF2_prefactor_over_the_top_at_300_°C_per_s": "2.3e+12", "log10_rate_constant_per_s": {"rev-vdW-DF2": [11.3, 11.5, 11.6], "r²SCAN+rVV10": [10.7, 11.0, 11.2], "optB88-vdW": [11.4, 11.6, 11.7], "RPBE": [11.8, 11.9, 12.0], "range": [1.1, 0.9, 0.8], "range_without_RPBE": [0.7, 0.6, 0.5]}}, "from_the_gas": {"about": "Of an ideal gas that is trapped at every collision, and then either leaves or takes this step, on 15 sites a nm². It assumes a free way to where the path begins, which may be a ready hole in the layer, so the real chance may be orders of magnitude lower.", "collisions_per_site_and_s_at_10_Pa": [7600.0, 6900.0, 6300.0], "log10_chance_per_collision_if_the_way_in_is_free": {"rev-vdW-DF2": [0.0, 0.0, 0.0], "r²SCAN+rVV10": [0.0, 0.0, 0.0], "optB88-vdW": [0.0, 0.0, 0.0], "RPBE": [-0.9, -1.8, -2.5], "range": [0.9, 1.8, 2.5], "range_without_RPBE": [0.0, 0.0, 0.0]}}}, "in_rev-vdW-DF2": {"apart": {"Al(C2H5)3*": "Al to 1 Al; C to 1 Al; Al to a spectator's O"}, "along_the_path": {"before": {"eV_against_the_top_on_the_structures_mesh": -0.11, "parting_Al1–C16_Å": 2.22, "bonded": "Al to 1 Al; C to 1 Al; Al to a spectator's O"}, "top": {"eV_against_the_top_on_the_structures_mesh": 0.0, "parting_Al1–C16_Å": 2.76, "bonded": "Al to 1 Al; C to 1 Al; Al to a spectator's O"}, "after": {"eV_against_the_top_on_the_structures_mesh": -0.57, "parting_Al1–C16_Å": 4.25, "bonded": "Al to 1 Al; C to 1 Al; Al to a spectator's O (×2)"}}, "at_the_top": {"bonds_to_the_slab_Å": {"Al1–Al(s)": [2.95], "C16–Al(s)": [2.06]}, "own_bonds_Å": {"Al1–C2": 1.97, "C2–C5": 1.54, "Al1–C9": 1.97, "C9–C12": 1.54, "C16–C19": 1.55}, "bader_charge_e": 0.11, "bader_charges_e": {"Al1": 2.31, "C2": -0.66, "C5": 0.03, "C9": -0.67, "C12": 0.04, "C16": -0.67, "C19": -0.03}, "work_function_eV": {"the_layer_alone": 5.2, "with_it": 4.7}, "wavenumbers_cm-1": "69i 40 44 67 86 93 111 117 125 142 183 225 231 243 262 288 293 363 385 542 564 587 628 648 897 915 922 927 934 944 983 989 991 1182 1190 1202 1213 1219 1259 1351 1364 1367 1380 1395 1398 1435 1442 1443 1455 1461 1485 2880 2883 2892 2905 2908 2918 2923 2935 2948 2954 2957 2972 2973 2990 3010", "to_the_nearest_spectators_Å": ["Al1–O(l) 1.79", "H8–O(l) 2.55", "C16–O(l) 2.76"], "structure_Å": "Al1 0.00 0.00 2.83; C2 -1.74 0.47 3.61; H3 -1.71 1.57 3.77; H4 -1.84 0.04 4.62; C5 -2.96 0.13 2.74; H6 -3.92 0.39 3.23; H7 -3.01 -0.95 2.50; H8 -2.93 0.69 1.80; C9 1.78 0.34 3.58; H10 1.72 0.34 4.69; H11 2.01 1.39 3.31; C12 2.95 -0.56 3.13; H13 3.91 -0.22 3.54; H14 2.81 -1.60 3.45; H15 3.05 -0.58 2.04; C16 0.13 -2.67 2.14; H17 -0.47 -3.52 1.75; H18 1.17 -3.08 2.16; C19 -0.33 -2.52 3.61; H20 -0.20 -3.48 4.15; H21 -1.39 -2.24 3.70; H22 0.27 -1.80 4.21; Al(s) 0.12 -1.62 0.37; O(l) -0.04 0.13 1.05; O(l) -3.48 1.40 -0.59; O(l) 0.63 -3.34 -0.50"}}, "notes": ["The two faces' tops are bound in unlike ways, so their difference includes a change of path."], "doubts": ["Some of these results are doubtful; see the notes after them."], "notes_on_the_results": {"doubts": ["Al(C2H5)3*, with the layer, moves an atom of the slab by about 1.8 Å, so it doesn't simply lie on the face as that was cut.", "In rev-vdW-DF2 3 of 6 starts of Al(C2H5)3* didn't stay as they were. The lowest of those became Al(C2H5)2* + C2H5*, 1.27 eV below the given state, which may be short-lived.", "On PET-MAD 34 of 112 starts of Al(C2H5)3* broke up, so it may split where it reaches the slab, as most of those starts put it in a ready hole in the layer. Its state is only the lowest that stayed whole.", "The top, with the layer, moves an atom of the slab by about 1.9 Å, so it doesn't simply lie on the face as that was cut."]}, "run_times": ["a search for a fragment's layers with the learned potential PET-MAD (109 atoms): 3,048 s on 16 vCPUs (AMD EPYC).", "anneals by molecular dynamics, and relaxations with a learned potential, and not DFT (101 atoms): 77 s on one shared H100.", "relaxations with a learned potential, and not DFT (101 atoms): 2 s on one shared H100.", "rev-vdW-DF2 relaxation of a slab in our DFT code, 5 runs (101 atoms): 63 to 343 s each on 16 vCPUs (AMD EPYC, Intel Xeon).", "rev-vdW-DF2 single point on a slab in our DFT code, with a search for lower electronic states, 4 runs (101 to 123 atoms): 26 to 554 s each on 16 vCPUs (AMD EPYC, Intel Xeon).", "a search for a fragment's poses with the learned potential PET-MAD (106 atoms): 1,202 s on 16 vCPUs (AMD EPYC).", "a search for a step's saddles with the learned potential PET-MAD, 2 runs (106 to 123 atoms): 2,076 to 4,102 s each on 16 vCPUs (AMD EPYC, Intel Xeon).", "a search for a fragment's poses among spectators with the learned potential PET-MAD (123 atoms): 2,556 s on 16 vCPUs (AMD EPYC).", "rev-vdW-DF2 search for a saddle and its ends in our DFT code, with the learned potential PET-MAD choosing the steps (123 atoms): 1,114 s on 16 vCPUs (AMD EPYC).", "r²SCAN+rVV10 single point on a slab in our DFT code, with a search for lower electronic states, 2 runs (101 to 123 atoms): 240 to 250 s each on 16 vCPUs (AMD EPYC, Intel Xeon).", "optB88-vdW single point on a slab in our DFT code, with a search for lower electronic states, 2 runs (101 to 123 atoms): 149 to 162 s each on 16 vCPUs (Intel Xeon).", "RPBE single point on a slab in our DFT code, with a search for lower electronic states, 2 runs (101 to 123 atoms): 70 to 75 s each on 16 vCPUs (Intel Xeon).", "rev-vdW-DF2 force constants of an adsorbate by finite differences in our DFT code, 4 runs (123 atoms): 368 to 1,127 s each on 16 vCPUs (AMD EPYC, Intel Xeon)."]}